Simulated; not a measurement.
{"formula": "CsCeTa2O7", "space_group": "P4/mmm", "property": "magnetic ground state among collinear orders", "method": {"name": "r²SCAN+U (U = 1 eV on Ce)", "program": "dft", "known_error": "On oxides and halides of Ce and uranium we have tested it on only two measured magnets, which are too few to give its error."}, "notes": ["The moments are spins alone, and a site's is that within a sphere whose radius is about 0.4 of its atom's shortest bond.", "The values with spin–orbit coupling rest on a further run, with no atom moved and the spins started along c. All the others leave it out. A small change in Ce's spin doesn't show that the coupling matters little.", "In our tests on UO₂, CeO₂ and CeF₃, the gap in r²SCAN+U was about 1 to 3 eV too narrow (against the measured gaps in Chen and Kaltsoyannis, J. Phys. Chem. C 126, 11426, 2022; Lukens et al., Chemical Science, 2023; and Itoh et al., Journal of Luminescence, 2009)."], "caution": "Some of these results are doubtful; see the notes after them.", "values": {"magnetic_order": "antiferromagnetic", "kind_of_order_is_decided_in_this_method": true, "net_moment_μB_per_formula_unit": 0.0, "site_moments_μB": {"Ce": [0.96, -0.96]}, "with_spin_orbit": {"sizes_of_spin_moments_μB": {"Ce": 0.95}}, "without_it_on_the_same_k_points": {"sizes_of_spin_moments_μB": {"Ce": 0.96}}, "list_of_orders": [{"order": "the ground state's order (spins opposed in all of the Ce–Ce pairs at 3.89 Å, none at 5.50 Å and none at 11.38 Å)", "energy_meV_per_magnetic_atom": -1.0}, {"order": "spins opposed in all of the Ce–Ce pairs at 3.89 Å, none at 5.50 Å and all at 11.38 Å", "energy_meV_per_magnetic_atom": -0.7}, {"order": "spins opposed in half of the Ce–Ce pairs at 3.89 Å, all at 5.50 Å and none at 11.38 Å", "energy_meV_per_magnetic_atom": -0.4}, {"order": "spins opposed in half of the Ce–Ce pairs at 3.89 Å, all at 5.50 Å and all at 11.38 Å", "energy_meV_per_magnetic_atom": -0.4}, {"order": "parallel spins", "energy_meV_per_magnetic_atom": 0}]}, "structure": {"cell": {"a": 3.892, "c": 11.38}, "sites": [["Cs", "1a", 0, 0, 0], ["Ce", "1b", 0, 0, 0.5], ["Ta", "2h", 0.5, 0.5, 0.3028], ["O", "1d", 0.5, 0.5, 0.5], ["O", "2h", 0.5, 0.5, 0.1461], ["O", "4i", 0, 0.5, 0.34]], "relaxed_in": "r²SCAN+U (U = 1 eV on Ce)", "starting_structure": "a calculated one, made by putting other elements into a structure from the Materials Project or the Crystallography Open Database and relaxing it with the learned potential PET-OMat"}, "ground_state": {"method": "r²SCAN+U", "program": "dft", "energy_above_hull_meV_per_atom": 15}, "notes_on_the_results": {"notes": ["By their coarse meshes of k-points, the list's energies can be several meV off.", "Spins are opposed in all of the Ce–Ce pairs at 3.89 Å and in none at 5.50 Å. The spins form alternating (110) layers, 2.8 Å apart. The pairs that O bridges at over 140° are Ce–O–Ce at 5.50 Å (180°), all parallel.", "This is the lowest state found from seven collinear starts. The list's distances and energies, per Ce, are from rougher runs with fewer k-points, on the structure relaxed from parallel spins. With the full k-points, and relaxed only where that promised a gain, this state lies 0.8 meV per Ce below parallel spins. Relaxing this order promised next to no gain, so its structure is the one to which the parallel start relaxed. The list leaves out further states, from 0.0 up.", "The electrons with a U may settle in several states, and this is the lowest that a search found in this cell. The moment on Ce is the spin alone, without the orbital moment, which opposes the spin and is usually larger. A run that starts from free atoms' orbitals, with high parallel spins, ends instead in a metal. That lies 40 meV per atom above the lowest state that a search of the orbitals finds, with both on a starting guess that a learned potential had relaxed and DFT hadn't."]}}